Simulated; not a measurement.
{"formula": "Mg2BrCl3", "space_group": "R-3m", "property": "point defect", "of": {"defect": "interstitial H"}, "method": {"name": "HSE06 supercell at one k-point, with the atoms held where r²SCAN+rVV10 left them after a search in PBEsol, and corrected for its size", "program": "VASP 6.6.1, with our DFT code for the band gap and the permittivities, and pydefect 0.10.1 for the correction", "known_error": "Hydrogen's levels were 0.09 eV from measured ones on average in eight semiconductors, though in wide gaps it came out deep where a shallow state is also seen."}, "notes": ["Charges from +1 to −1 were calculated, in a supercell of 48 atoms whose images lie 10.4 Å apart. There, at one mean-value k-point, away from Γ, VASP relaxed eleven defect structures with PBEsol, and then, with r²SCAN+rVV10, the best at each charge that the defect held. A relaxation stops, often at its first step in the second functional, once it is predicted to gain under 4 meV more in the first or 8 meV in the second, and that gain is counted. One that runs out of steps may have up to 50 meV left. The size correction (after Kumagai and Oba) uses a static permittivity of 3.5 to 6.3 by axis.", "Only its likeliest places were calculated, so a lower one may have been missed. Only the nearest neighbours are listed, so longer bonds may be left out.", "The remaining notes are on the crystal's structure and ground state.", "The gap of a halide in r²SCAN+rVV10 is typically 25 to 35% too narrow, by our tests."], "caution": "Some of these results are doubtful; see the notes after them.", "values": {"host_band_gap_eV": 6.52, "stable_charges": [1, -1], "further_charges_may_be_stable": true, "transition_levels": [{"charges": "+1/-1", "above_valence_band_eV": 3.83, "below_conduction_band_eV": 2.69}]}, "structure": {"cell": {"a": 7.346, "c": 18.01}, "sites": [["Mg", "3a", 0, 0, 0], ["Mg", "9e", 0.5, 0, 0], ["Br", "6c", 0, 0, 0.2459], ["Cl", "18h", 0.1657, 0.8343, 0.5921]], "relaxed_in": "r²SCAN+rVV10", "starting_structure": "a calculated one from the Alexandria database"}, "ground_state": {"method": "r²SCAN+rVV10", "program": "our DFT code", "energy_above_hull_meV_per_atom": 5, "magnetic_order": "none"}, "notes_on_the_results": {"notes": ["VASP then ran HSE06 on three of the defect's structures and on the perfect cell, with the atoms held. Those are the states that were stable in r²SCAN or might become so, and the hybrid hasn't tested any other charge. The valence-band top is the perfect cell's highest level, moved by r²SCAN's step from its k-point to the true top, and the gap of 6.5 eV is HSE06's by our DFT code.", "As the Fermi level rises through the gap, the defect's charge goes from +1 to −1. (+1/−1) lies 3.83 eV above the valence-band top and 2.69 eV below the conduction-band bottom. It takes more than one electron at once, but there the charge 0 lies 0.01 eV higher, so near that a negative U isn't shown.", "Counting from the valence-band top, the study from r²SCAN+rVV10's energies, in the same gap, has (+1/0) at 3.69 eV; (0/−1) at 3.90 eV.", "At a charge of +1, it has 1 Cl at 1.37 Å. At a charge of −1, it has 3 Mg at 1.90 Å.", "HSE06 often makes so wide a gap too narrow, by a few tenths of an eV or, in the widest, by over 2 eV, so levels may lie further from one edge or both than is given, and one just inside the true gap may be missed."]}, "run_times": {"this_property": ["Our DFT code, r²SCAN single point, 2 runs (12 atoms): 6 s (3×3×3 k-mesh) and 7 s (5×5×5 k-mesh) on 4 vCPUs.", "Our DFT code, r²SCAN single point with band energies, 3 runs (12 atoms): from 6 s (3×3×3 k-mesh, bands at 3 k-points) to 8 s (4×4×4 k-mesh, bands at 4 k-points) on 4 vCPUs, summing to 22 s.", "Our DFT code, HSE06 single point (12 atoms, 25 k-points): 17 s on 16 vCPUs (Intel Xeon).", "Our DFT code, r²SCAN DFPT Γ-point phonons, permittivity and Born charges with their ground state (12 atoms, 3×3×3 k-mesh, further k-points of its own for the field's response): 21 s on 16 vCPUs (Intel Xeon).", "pydefect, finite-size charge corrections, 13 runs: 2 to 3 s each on 4 vCPUs (AMD EPYC), summing to 27 s.", "Its runs, timed or not, include those on the perfect crystal, and the semilocal search for the defect's structures."]}}